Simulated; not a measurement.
{"film": "amorphous Ga₂O₃", "defect": "one H in an oxygen vacancy", "method": "Plane-wave PAW DFT in VASP 6.6.1, with the potentials In_d, Ga_d_GW, Zn, O and H, at 450 eV, in a periodic amorphous cell of about 72 metal atoms, made self-consistent at the one k-point (¼, ¼, ¼). Each run begins with a rough one in PBEsol, which in a charged cell gives a BRMIX warning, as it starts from neutral atoms. Every run is a single point at a structure that r²SCAN relaxed in our DFT code, in a cell that a learned potential had quenched. A defect's structure is a minimum from a search about one site. It needn't be the lowest there, nor its charge the stable one. The cell has one defect for about 100 O, and a uniform background cancels any charge. Its O are matched to the perfect film's by the least movement, which also names any vacant site, and a distance from the defect is from the nearest of that site and its H. r²SCAN and LAK are meta-GGAs, and HSE06 is a screened hybrid. A quadrupole coupling, as NMR sees it, is C_Q = eQV_zz/h, where V_zz is the largest principal value in size of the electric field gradient at the nucleus, with the atoms at rest and no spin. η is that tensor's asymmetry, from 0 to 1, and near 1 the sign of C_Q means little. Q is 2.85783 for ²H, −25.58 for ¹⁷O, 772 for ¹¹⁵In, 107 for ⁷¹Ga and 122 for ⁶⁷Zn, in mb (Pyykkö, Mol. Phys. 116, 1328, 2018), the last good to 8%. The cores are frozen, so their polarisation is left out. The atoms described are any H, any hydroxyl's O, the nearest metal to any H on metal and, where electrons are trapped, the nearby metal or pair of metals whose spheres gain most s electrons in r²SCAN. Beside an H, those must also match the metals that hold the electrons in our DFT code. If that leaves no O or no metal, the most changed one is added, which is that within 4 Å whose 1s level the defect moves most, up or down. In, Ga and Zn count as bonded to O within 2.65, 2.35 and 2.5 Å, and to H within 2.45, 2.2 and 2.25, and H to O within 1.3.", "film's_making": "The film is modelled by 8 cubic, periodic and stoichiometric cells of 180 atoms, with no surface and no hydrogen of their own. A learned potential cooled each from a melt, at 10 K/ps from 1,900 to 700 K, at no pressure. r²SCAN relaxed the cells to zero pressure, though a cube keeps a shear stress of about 1 GPa, and aged them: it put a vacancy (neutral, and +2) or a proton at each O, or a hydride beside each metal atom, relaxed, undid that and relaxed again, and kept any form that was over 0.04 eV lower with no O–O or metal–metal bond. A wider search can still find lower ones. A sputtered or ALD film isn't made so, and its structure may differ.", "known_errors": "Against PySCF's r²SCAN with all electrons in 11 small molecules, the gradients at In, Ga and Zn were on average 10 to 12% too small with the usual potentials, and 2 to 4% with semicore ones, which free the next s and p shells. With either they were about 4% too small at O, and 3% too large at H. In four cells of amorphous InGaZnO₄, semicore potentials raised In's by 10%, Ga's by 9% and Zn's by 4%. No value here is corrected for that. In five defects' cells with the usual potentials, a cutoff of 600 eV or four k-points moved an element's in r²SCAN by under 1% on average. No larger cell was tried, and no second code has repeated a film.", "lab_check": "Against seven measured couplings of Zn, Ga and O in crystalline oxides and hydroxides, r²SCAN's median miss was 20%, which misses our bar of 15%, LAK's 20% and HSE06's 18%. r²SCAN's were 20 to 26% too small at three Ga, 43% at the one Zn, and up to 17% too large at three O. With semicore potentials, which we tried afterwards, its median miss was 18%. We found none at In or H, or in a film.", "series": "Quadrupole couplings: single H atoms in oxygen vacancies in amorphous Ga₂O₃", "cell": {"name": "cell 1, site 108", "atoms_with_no_defect": "Ga72 O108", "side_Å": 12.95, "film's_density_g/cm³": 5.26}, "charge": "−1", "hydrogen_is": "H on metal", "metals_about_the_vacant_site_in_the_perfect_film": "Ga3", "atoms_within_4_Å_of_the_defect_or_described_below,_by_their_numbers_in_this_cell,_xyz_in_Å": "the vacant site: -2.41 -0.55 0.57; H 179: 0.00 0.00 0.00; Ga 56: -3.45 -0.57 0.12; Ga 28: -0.92 0.64 -1.03; Ga 55: -2.06 -1.17 2.04; O 98: -2.76 0.46 -1.33; O 148: -0.57 0.14 2.32; O 91: -0.68 -1.02 -2.21; O 99: 2.53 -0.64 -0.10; O 168: 1.52 2.19 -0.23; O 108: -1.44 2.26 0.15; O 73: -4.95 0.28 0.98; O 161: -4.10 -2.14 -0.85; Ga 33: -0.96 1.93 1.86; O 160: -4.37 -1.98 2.40; O 147: -0.24 2.09 -2.24; O 93: -1.56 -3.32 -0.49; O 89: -1.42 -3.00 2.25; O 149: -2.64 -0.67 3.79; Ga 66: 1.11 -0.13 3.08; Ga 4: 3.08 1.07 0.60; Ga 3: 1.73 1.94 -2.08; O 84: 1.77 0.20 -2.92; Ga 1: -5.05 -0.36 2.78; Ga 52: 2.55 -2.08 1.14; O 111: 1.43 -1.87 2.68; Ga 21: -3.37 -3.82 -0.55; O 170: 1.21 -3.35 0.54; Ga 34: -0.74 -2.84 -2.11; O 129: 0.67 2.69 2.32; O 120: 2.66 0.62 2.40; Ga 9: 3.14 -0.55 -1.85; Ga 51: 0.28 -0.60 -3.72; Ga 62: -0.47 -3.86 0.90; O 106: -5.31 0.27 -2.00; Ga 49: -3.65 1.10 -2.81", "about_this_form": ["Its H is bonded as at charge +1, and metals nearby trap the two further electrons. Except in Ga-rich films with no In, such forms nearly always lie over their site's form at +1 in HSE06, even with the Fermi level at the conduction edge."], "nuclei": [{"nucleus": "²H of atom 179", "is": "an H on metal", "neighbours_(and_how_many_O_each_metal_has)": "Ga at 1.52 Å (4 O); nearest O at 2.39 and 2.53 Å", "C_Q_MHz": {"r²SCAN": 0.083, "LAK": 0.086, "HSE06": 0.084}, "η": {"r²SCAN": 0.04, "LAK": 0.04, "HSE06": 0.04}}, {"nucleus": "¹⁷O of atom 160", "is": "the most changed O within 4 Å", "neighbours_(and_how_many_O_each_metal_has)": "Ga at 1.78 Å (4 O), Ga at 1.81 Å (4 O)", "from_the_defect_Å": 3.04, "in_the_perfect_film": "Ga at 1.84 Å (4 O), Ga at 1.86 Å (4 O), Ga at 2.03 Å (5 O)", "moved_from_there_Å": 0.22, "in_the_perfect_film_in_r²SCAN": {"C_Q_MHz": 6.55, "η": 0.3}, "C_Q_MHz": {"r²SCAN": 5.29, "LAK": 4.94, "HSE06": 5.46}, "η": {"r²SCAN": 0.94, "LAK": 0.94, "HSE06": 0.97}}, {"nucleus": "⁷¹Ga of atom 28", "is": "the nearest metal to an H on metal", "neighbours": "O at 1.87, 2.00, 2.05 and 2.06 Å; H at 1.52 Å; nearest metal Ga at 3.03 Å", "from_the_defect_Å": 1.52, "in_the_perfect_film": "O at 1.83, 1.85, 1.85 and 1.90 Å; nearest metal Ga at 2.80 Å", "moved_from_there_Å": 0.6, "in_the_perfect_film_in_r²SCAN": {"C_Q_MHz": -25.5, "η": 0.32}, "C_Q_MHz": {"r²SCAN": -39.4, "LAK": -39.7, "HSE06": -40.3}, "η": {"r²SCAN": 0.32, "LAK": 0.31, "HSE06": 0.3}}, {"nucleus": "⁷¹Ga of atom 55", "is": "a metal with a share of the trapped electrons", "neighbours": "O at 1.91, 1.95 and 2.01 Å; nearest metal Ga at 2.45 Å", "from_the_defect_Å": 1.63, "in_the_perfect_film": "O at 1.81, 1.86, 1.88, 2.03 and 2.25 Å; nearest metal Ga at 3.07 Å", "moved_from_there_Å": 0.3, "s_electrons_gained_in_r²SCAN": 0.13, "in_the_perfect_film_in_r²SCAN": {"C_Q_MHz": 21.5, "η": 0.89}, "C_Q_MHz": {"r²SCAN": -26.6, "LAK": -28.2, "HSE06": -27.5}, "η": {"r²SCAN": 0.43, "LAK": 0.42, "HSE06": 0.43}}, {"nucleus": "⁷¹Ga of atom 56", "is": "a metal with a share of the trapped electrons", "neighbours": "O at 1.91, 1.93 and 1.95 Å; nearest metal Ga at 2.45 Å", "from_the_defect_Å": 1.14, "in_the_perfect_film": "O at 1.89, 1.90, 1.90, 1.93 and 2.01 Å; nearest metal Ga at 2.72 Å", "moved_from_there_Å": 0.81, "s_electrons_gained_in_r²SCAN": 0.12, "in_the_perfect_film_in_r²SCAN": {"C_Q_MHz": 11.8, "η": 0.29}, "C_Q_MHz": {"r²SCAN": -15.6, "LAK": -17.1, "HSE06": -16.4}, "η": {"r²SCAN": 0.63, "LAK": 0.58, "HSE06": 0.62}}], "other_atoms_within_4_Å": {"columns": "the atom (and its neighbours), its distance from the defect in Å, C_Q in MHz in the perfect film in r²SCAN, the same here in r²SCAN, LAK and HSE06, and η here in r²SCAN", "rows": ["O 98 (Ga3) 2.19 5.29 6.69 6.25 6.90 0.61", "O 148 (Ga3) 2.39 5.01 6.63 6.32 6.80 0.22", "O 91 (Ga3) 2.53 5.74 5.45 5.04 5.67 0.78", "O 99 (Ga3) 2.61 5.38 5.53 5.24 5.69 0.60", "O 168 (Ga3) 2.68 5.21 5.36 5.15 5.44 0.59", "O 108 (Ga3) 2.68 6.82 -6.16 -5.89 -6.29 0.70", "O 73 (Ga3) 2.70 5.14 5.80 5.39 5.95 0.28", "O 161 (Ga3) 2.72 6.11 6.51 6.09 6.71 0.33", "Ga 33 (4 O) 2.84 -12.9 -19.7 -19.7 -20.5 0.11", "O 147 (Ga4, was Ga3) 3.07 3.58 -2.27 -2.21 -2.36 0.68", "O 93 (Ga3) 3.09 6.04 5.71 5.33 5.90 0.27", "O 89 (Ga3) 3.13 6.12 6.16 5.86 6.32 0.42", "O 149 (Ga3) 3.22 6.84 5.94 5.66 6.05 0.12", "Ga 66 (4 O) 3.28 22.4 23.2 23.1 23.8 0.20", "Ga 4 (6 O) 3.31 7.4 8.5 8.5 8.8 0.56", "Ga 3 (5 O) 3.32 -15.3 -14.8 -15.1 -15.4 0.52", "O 84 (Ga3) 3.42 5.48 5.97 5.63 6.14 0.46", "Ga 1 (4 O) 3.45 19.2 26.4 26.4 27.1 0.84", "Ga 52 (5 O) 3.48 12.4 13.8 13.9 14.0 0.45", "O 111 (Ga3) 3.57 6.09 6.10 5.73 6.29 0.19", "Ga 21 (4 O) 3.59 14.5 16.6 16.4 17.1 0.45", "O 170 (Ga3) 3.61 5.00 4.99 4.58 5.22 0.59", "Ga 34 (4 O, was 5 O) 3.61 9.3 11.3 11.3 11.5 0.83", "O 129 (Ga3) 3.62 6.02 5.97 5.64 6.15 0.03", "O 120 (Ga3) 3.63 4.04 4.25 4.06 4.35 0.52", "Ga 9 (4 O) 3.69 30.0 31.7 31.8 33.0 0.89", "Ga 51 (4 O) 3.77 20.4 -16.9 -16.9 -17.5 0.72", "Ga 62 (4 O) 3.84 -13.5 -11.7 -11.8 -12.2 0.85", "O 106 (Ga3, was Ga4) 3.96 -3.56 3.41 3.26 3.51 0.88", "Ga 49 (5 O, was 4 O) 3.97 21.2 17.6 17.8 18.1 0.70"]}, "run_times": ["r²SCAN ground state, with core levels and field gradients, in VASP, 2 runs (180 atoms): 492 to 732 s each on 16 vCPUs (AMD EPYC).", "LAK ground state, with core levels and field gradients, in VASP (180 atoms): 748 s on 16 vCPUs (AMD EPYC).", "HSE06 ground state, with core levels and field gradients, in VASP (180 atoms): 2,459 s on 16 vCPUs (Intel Xeon)."]}